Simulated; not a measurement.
{"material": "amorphous In₅₂Sn₃₆Ge₁₂ oxide", "nominal_atomic_percent": {"Ge": 4.38, "In": 18.98, "O": 63.5, "Sn": 13.14}, "how_its_cells_were_made": "The learned potential PET-MAD-S 1.6 cooled 6 melts of about 99 atoms (starting temperature 3500 to 4100 K) at 78 to 91 K/ps, with its pressure corrected to DFT's, to 45% of their starting temperature, and then to 300 K in a few ps. VASP, in r²SCAN+rVV10 without spin, then relaxed each glass's atoms and volume at 0 K. Springs kept the hot anions from pairing. So fast a quench leaves more disorder than a real glass has, and the composition may really crystallise or unmix.", "cell": "Number 6 of 6. One cell's values scatter about the glass's.", "atoms_in_the_cell": {"Ge": 4, "In": 18, "O": 61, "Sn": 13}, "structure": {"method": "A learned potential's quench, last relaxed in r²SCAN+rVV10 by our DFT code.", "cubic_cell_side_angstrom": 10.672, "positions_angstrom": {"Ge": [[2.01, 1.41, 7.68], [7.02, 5.79, 9.52], [9.28, 9.24, 1.73], [7.79, 3.98, 2.66]], "In": [[4.1, 0.27, 1.91], [1.21, 10.08, 4.14], [3.44, 6.05, 10.28], [0.17, 6.19, 0.45], [1.37, 8.87, 7.79], [9.05, 2.89, 10.07], [4.15, 9.21, 9.54], [1.53, 3.33, 10.49], [9.05, 8.3, 9.24], [6.97, 8.25, 6.36], [7.74, 4.95, 6.3], [9.15, 6.91, 3.59], [1.06, 0.02, 0.1], [6.39, 7.24, 1.43], [6.6, 2.01, 5.19], [9.33, 10.57, 6.39], [4.16, 9.9, 5.99], [7.02, 0.25, 0.48]], "O": [[2.66, 8.2, 6.06], [7.09, 6.2, 7.84], [7.38, 7.34, 10.29], [2.59, 6.44, 4.04], [4.96, 2.68, 8.99], [4.63, 3.04, 5.1], [0.16, 8.25, 4.11], [1.84, 1.55, 9.44], [0.51, 9.82, 6.2], [5.99, 3.94, 2.19], [5.11, 6.59, 2.96], [9.24, 3.23, 3.59], [8.23, 9.32, 7.69], [2.51, 1.46, 2.48], [8.66, 9.66, 0.15], [5.81, 9.59, 1.76], [0.41, 1.66, 6.98], [0.31, 9.21, 9.51], [8.11, 5.64, 2.19], [7.37, 4.09, 9.86], [5.58, 5.55, 10.62], [6.54, 3.27, 7.01], [2.92, 7.69, 8.81], [5.45, 1.58, 0.81], [5.07, 8.34, 7.4], [5.48, 8.82, 4.78], [10.03, 7.64, 1.58], [10.61, 3.64, 9.06], [2.11, 6.41, 1.49], [1.96, 5.62, 6.7], [1.53, 5.49, 9.64], [8.25, 2.72, 1.4], [4.25, 5.34, 8.36], [10.61, 1.8, 0.58], [3.02, 9.39, 3.15], [2.91, 10.5, 7.79], [8.01, 9.71, 5.06], [5.7, 0.91, 3.68], [7.0, 4.11, 4.39], [7.89, 8.36, 2.64], [9.6, 6.24, 9.41], [0.1, 10.23, 2.02], [3.0, 10.12, 0.32], [3.38, 4.04, 3.08], [7.9, 6.73, 5.26], [7.91, 1.32, 9.41], [8.56, 1.8, 5.97], [4.33, 7.73, 0.64], [10.59, 1.1, 4.17], [4.86, 5.5, 5.85], [0.01, 7.23, 7.14], [0.03, 5.63, 4.18], [8.29, 0.18, 2.38], [3.43, 4.0, 0.29], [2.86, 2.8, 7.04], [5.72, 0.63, 6.6], [2.75, 0.58, 5.18], [5.84, 10.33, 9.45], [9.76, 4.42, 6.55], [0.47, 4.32, 1.46], [1.33, 3.41, 4.52]], "Sn": [[5.35, 3.48, 0.25], [6.25, 1.29, 8.35], [1.07, 6.98, 5.36], [6.72, 9.86, 3.58], [9.77, 1.6, 2.41], [3.76, 6.79, 7.06], [0.27, 5.38, 8.01], [4.57, 3.77, 7.19], [1.56, 4.94, 3.04], [3.38, 7.6, 2.51], [5.05, 4.8, 3.91], [2.97, 2.29, 4.21], [10.29, 2.77, 5.44]]}}, "density": {"method": "The volume that VASP's r²SCAN+rVV10 gave after the learned potential's quench.", "known_error": "It was 4% from the measured density (root mean square) in 45 oxide glasses and dense films.", "g_per_cm3": 6.66}, "thermal_conductivity": {"method": "Calculated by the harmonic theory of Allen and Feldman, in r²SCAN+rVV10 without spin, by our plane-wave PAW DFT code. That relaxed the cell's atoms again at its volume, to 0.003 eV/Å, and found its force constants by perturbation theory, at 500 eV and Γ. They were interpolated to 4×4×4 wavevectors, with the long-ranged forces of the Born charges. A mode's diffusivity sums its couplings to the others by the heat flux, and we gave that sum's delta function a Gaussian's standard deviation of 1.1 meV, which is four spacings of the lower half of the modes. The modes have Bose–Einstein statistics, and the structure is frozen at every temperature. Anharmonicity, the long free paths of sound waves, any electrons' heat and a film's interfaces are left out.", "known_error": "It usually reads low, and it failed its check on films. For about 55 bulk oxide glasses at room temperature, it gave a median 0.8 of the measured value, and 0.65 to 1.1 for eight in ten. About a quarter of those were measured as diffusivities, which we multiplied by our own heat capacities. For 19 oxide and nitride films the median was 0.8 too, but that range was 0.5 to 1.6, and it predicted the changes between one laboratory's films no better than assuming none. In–Zn and In–Ga–Zn oxides read 0.45 to 0.75, and no oxide of Hf or Zr could be checked. Other temperatures are nearly unchecked, and the cold values can be much lower still, as Si₃N₄'s was at 100 K.", "at_300_k_w_per_m_k": 0.783, "along_x_y_and_z_at_300_k_w_per_m_k": [0.735, 0.797, 0.816], "by_temperature_w_per_m_k": {"100 K": 0.429, "150 K": 0.568, "200 K": 0.666, "250 K": 0.735, "300 K": 0.783, "400 K": 0.841, "500 K": 0.874, "600 K": 0.893}}, "dielectric_response": {"method": "Perturbation theory in r²SCAN+rVV10 by our DFT code, on a shifted 2×2×2 mesh, with the ions' part from the harmonic modes at Γ. One soft mode can dominate that part in a cell.", "known_error": "These weren't themselves checked against measurements. In 356 oxide cells both constants were a median 2% above those of a method in VASP, whose static constant erred by about 25% against measured oxides. That one was 1.6 to 1.8 times too high for five of nine films with much La or Zr, and only 0.4 to 0.6 of the four highest measured constants, those of Nb₂O₅, SrTa₂O₆, LaLuO₃ and a bismuth borate.", "electronic_dielectric_constant": 4.3, "static_dielectric_constant": 14.4, "mean_born_charges_e": {"Ge": 3.63, "In": 3.35, "O": -2.09, "Sn": 4.04}}, "run_times": ["r²SCAN+rVV10 relaxation, perturbation theory with a field and Allen–Feldman sums in our DFT code (96 atoms): 728 s on 16 vCPUs (AMD EPYC)."]}